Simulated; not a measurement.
{"formula": "Sc2PTe", "space_group": "P6_3/mmc", "property": "electric field gradients and quadrupole couplings", "method": {"name": "r²SCAN", "program": "dft", "known_error": "In our tests on 74 crystals, 83 quadrupole couplings of various elements lay typically 10% from the measured ones, and within 25% four times in five, though small ones can be far off."}, "notes": ["The gradients are for atoms at rest. Vzz is the tensor's principal value of largest size. A coupling is the size of eQVzz/h, for the isotope's tabulated quadrupole moment Q (Stone, IAEA, INDC(NDS)-0833, 2021).", "Spin–orbit coupling is left out, which can move the gradients at and beside Te. In our tests it moved some heavy elements' by next to nothing, and Bi's in Bi₂Se₃ by over half."], "caution": "Some of these results are doubtful; see the notes after them.", "structure": {"cell": {"a": 3.899, "c": 13.25}, "sites": [["Sc", "4f", "1/3", "2/3", 0.6039], ["P", "2a", 0, 0, 0], ["Te", "2c", "1/3", "2/3", 0.25]], "relaxed_in": "r²SCAN", "starting_structure": "a guess, made by putting other elements into another crystal's structure, and relaxing or resizing it with learned potentials"}, "values": {"sites": {"Sc": {"Vzz_1e21_V_per_m2": -0.17, "asymmetry": 0.0, "Vzz_axis": "along c", "isotope": "45Sc", "quadrupole_coupling_size_MHz": 0.905, "highest_NQR_line_MHz": 0.194}, "P": {"Vzz_1e21_V_per_m2": 0.48, "asymmetry": 0.0}, "Te": {"Vzz_1e21_V_per_m2": 4.38, "asymmetry": 0.0}}}, "ground_state": {"method": "r²SCAN", "program": "dft", "energy_above_hull_meV_per_atom": 0, "magnetic_order": "none"}, "notes_on_the_results": {"notes": ["At P and Te, a coarser mesh of k-points may change the gradient by up to a quarter, or by 0.04 × 10²¹ V/m² where it is small.", "The remaining notes are on the crystal's structure and ground state.", "Learned potentials relaxed some other structures of this formula and put them higher, and DFT didn't calculate them, so one may still be lower."]}, "run_times": {"this_property": ["r²SCAN single point with electric field gradients (8 atoms, 3,087 k-points): 10 s on 16 vCPUs (AMD EPYC).", "r²SCAN single point with electric field gradients (8 atoms, 1,280 k-points): 15 s on 4 vCPUs (AMD EPYC).", "Together these used 3.7 vCPU-minutes."]}}